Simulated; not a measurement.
{"formula": "ScMnGe", "space_group": "P-62m", "property": "electric field gradients and quadrupole couplings", "method": {"name": "r²SCAN", "program": "dft", "known_error": "In our tests on 74 crystals, none a known magnet or with a U, 83 quadrupole couplings lay typically 10% from the measured ones, but small ones can be far off, and in four salts with nearly degenerate d orbitals Fe's Mössbauer splittings were mostly 1.6 to 3 times too large."}, "notes": ["The gradients are for atoms at rest. Vzz is the tensor's principal value of largest size. A coupling is the size of eQVzz/h, for the isotope's tabulated quadrupole moment Q (Stone, IAEA, INDC(NDS)-0833, 2021). A site's number counts its element's sites in the structure's order.", "The remaining notes are on the crystal's structure and ground state.", "r²SCAN can give a metal moments that are too large, or that the real one lacks, and can choose the wrong order.", "r²SCAN's large moments on Mn made several metals' volumes over 5% too large in our tests."], "caution": "Some of these results are doubtful; see the notes after them.", "structure": {"cell": {"a": 6.726, "c": 3.965}, "sites": [["Sc", "3f", 0.4185, 0, 0], ["Mn", "3g", 0.7582, 0, 0.5], ["Ge", "1a", 0, 0, 0], ["Ge", "2d", "1/3", "2/3", 0.5]], "relaxed_in": "r²SCAN", "starting_structure": "a calculated one from the Materials Project"}, "values": {"sites": {"Sc": {"Vzz_1e21_V_per_m2": -0.66, "asymmetry": 0.96, "isotope": "45Sc", "quadrupole_coupling_size_MHz": 3.51, "highest_NQR_line_MHz": 0.678}, "Mn": {"Vzz_1e21_V_per_m2": 2.42, "asymmetry": 0.36, "isotope": "55Mn", "quadrupole_coupling_size_MHz": 19.3, "highest_NQR_line_MHz": 5.66}, "Ge1": {"Vzz_1e21_V_per_m2": -3.31, "asymmetry": 0.27, "isotope": "73Ge", "quadrupole_coupling_size_MHz": 15.7, "highest_NQR_line_MHz": 2.6}, "Ge2": {"Vzz_1e21_V_per_m2": -3.05, "asymmetry": 0.58, "isotope": "73Ge", "quadrupole_coupling_size_MHz": 14.5, "highest_NQR_line_MHz": 2.34}}}, "ground_state": {"method": "r²SCAN", "program": "dft", "energy_above_hull_meV_per_atom": 0, "magnetic_order": "antiferromagnetic"}, "notes_on_the_results": {"notes": ["At Mn, Ge1 and Ge2, a coarser mesh of k-points may change the gradient by up to a quarter, or by 0.04 × 10²¹ V/m² where it is small.", "The gradients are those of the magnetic state, whose order, uneven filling of the orbitals or slight distortion can give a site a gradient or an asymmetry that the structure's symmetry forbids. Where it makes a site's atoms differ, the largest is given. Vzz runs from −0.66 to +0.65 at Sc, from −2.14 to +2.42 at Mn and from −3.05 to +2.26 at Ge2. An NQR line leaves out the hyperfine field of that order, which would split it.", "Where the asymmetry is near 1, Vzz's sign and axis say little.", "The remaining notes are on the crystal's structure and ground state.", "In its magnetic order, a distortion strains the crystal by up to 0.4% and shifts atoms by up to 0.03 Å, which is averaged out in the structure that is given."]}, "run_times": {"this_property": ["r²SCAN single point with electric field gradients, 2 runs (18 atoms, spin-polarised): 62 s (270 k-points) and 1.9 min (616 k-points) on 16 vCPUs (AMD EPYC)."]}}